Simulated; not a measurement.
{"formula": "C18H12Br2", "space_group": "P2_1/c", "property": "orbital make-up of the electronic states", "method": {"name": "r²SCAN+rVV10, with Löwdin's projections of the states", "program": "our DFT code", "known_error": "In our tests on 61 crystals, our DFT code and VASP agreed within 0.05 eV on a centre and 1 point on a share nine times in ten, but another choice of orbitals often changes a share by 10 to 60% of itself, and typically moves a centre by 0.1 eV, or by 0.3 for an early metal's d and 0.7 for a metal's p."}, "notes": ["Our DFT code projects the states on free atoms' orbitals, made orthogonal by Löwdin's method, and our own script averages over energy, so counts and shares are approximate.", "A shell's centre is the mean energy of the middle 80% of its filled states, over all its element's atoms, and its marks are the means around their 10% and 90% points. Its count includes its share of the bonds, so a formally empty shell has one too.", "Energies are from the valence-band top, and states are counted down to −12 eV, or −17 for C 2p and Br 4p. A shell may have gaps between its marks, so its centre is a mean and needn't be a level. Weight in a distant band can pull a mark far out, and the centre too.", "The shares of the highest filled and the lowest empty state are means over any states that are degenerate with them. Those within 0.3 eV can differ, since a flatter band nearby can outweigh that state.", "The rest of the states lies in shells that aren't named, such as most elements' outer s, or in no orbital, as between the atoms.", "These states are calculated without spin–orbit coupling, which would split Br 4p."], "caution": "The crystal's structure or ground state is in some doubt; see the notes after the results.", "structure": {"cell": {"a": 5.23, "b": 17.212, "c": 8.787, "beta": 121.05}, "sites": [["C", "4e", 0.0034, 0.0012, 0.084], ["C", "4e", 0.1938, 0.5553, 0.4232], ["C", "4e", 0.2212, 0.5558, 0.701], ["C", "4e", 0.2569, 0.58, 0.2845], ["C", "4e", 0.3207, 0.5807, 0.8723], ["C", "4e", 0.3392, 0.5896, 0.602], ["C", "4e", 0.351, 0.171, 0.6521], ["C", "4e", 0.4443, 0.1469, 0.8248], ["C", "4e", 0.4631, 0.1393, 0.5532], ["H", "4e", 0.1336, 0.5451, 0.1647], ["H", "4e", 0.1948, 0.6411, 0.2491], ["H", "4e", 0.2337, 0.5561, 0.9499], ["H", "4e", 0.3513, 0.1728, 0.8982], ["H", "4e", 0.386, 0.16, 0.4199], ["H", "4e", 0.4955, 0.5761, 0.3322], ["Br", "4e", 0.0625, 0.248, 0.051]], "relaxed_in": "r²SCAN+rVV10", "starting_structure": "a measured one from the Crystallography Open Database"}, "values": {"filled_shells": {"C 2p": {"electrons_per_atom": 3.1, "centre_eV": null, "lower_mark_eV": null, "upper_mark_eV": -1.6}, "H 1s": {"electrons_per_atom": 0.7, "centre_eV": -5.85, "lower_mark_eV": -9.5, "upper_mark_eV": -3.5}, "Br 4p": {"electrons_per_atom": 5.0, "centre_eV": -2.96, "lower_mark_eV": -6.1, "upper_mark_eV": -1.6}}, "shares_within_0.3_eV_of_the_valence_band_top_percent": {"C 2p": 87, "Br 4p": 11, "H 1s": 1, "the rest": 1}, "shares_within_0.3_eV_of_the_conduction_band_bottom_percent": {"C 2p": 92, "H 1s": 5, "Br 4p": 1, "the rest": 2}, "shares_of_the_highest_filled_state_percent": {"C 2p": 86, "Br 4p": 12, "H 1s": 1, "the rest": 1}, "shares_of_the_lowest_empty_state_percent": {"C 2p": 93, "H 1s": 5, "the rest": 2}}, "ground_state": {"method": "r²SCAN+rVV10", "program": "our DFT code", "energy_above_hull_meV_per_atom": 167, "magnetic_order": "none"}, "notes_on_the_results": {"notes": ["Part of C 2p lies far down, among the s bands, which pull its lower mark down to −12.1 eV, and can pull its centre too, which comes out at −5.74 eV, so neither is given as a value.", "The remaining notes are on the crystal's structure and ground state.", "In our tests on crystals of molecules, so narrow a gap in r²SCAN+rVV10 was typically 25 to 40% narrower than HSE06's, which may itself be too narrow."]}, "run_times": {"this_property": ["Our DFT code, r²SCAN+rVV10 single point with density of states (64 atoms, 60 k-points, 352-point k-mesh for the density of states): 2.0 min on 16 vCPUs (AMD EPYC)."]}}